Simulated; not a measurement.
{"formula": "MnSiO3", "space_group": "P2_1/c", "property": "lattice thermal conductivity", "of": {"temperature_K": 600}, "method": {"name": "the phonons' Boltzmann equation with three-phonon, four-phonon and isotope scattering but none by spins, and wave-like tunnelling between branches, on forces from r²SCAN+U", "program": "The DFT code, phono3py 4.13 and FourPhonon 1.3, with our own scripts for the force constants", "known_error": "In our test of r²SCAN near 300 K on 7 crystals with such strongly damped phonons, it was typically a factor of 1.4 from the measured value, and mostly too low. None of those was a metal or a magnet, or held hydrogen."}, "notes": ["The conductivity is a mean over directions, for the perfect lattice as it is at 0 K, whether or not that survives to this temperature.", "The force constants were fitted to the forces in 70 randomly displaced supercells, with Born charges found by perturbation theory with PBEsol+U, on the crystal as relaxed in that.", "The forces are those of the antiferromagnetic state that was calculated, at 0 K. Heat that the spins carry is left out, and so is their scattering of phonons. That scattering would lower the lattice's part, above all where the spins are disordered. In our test at 300 K, MnF₂, MnO and MnTe, and NiO and Fe₂O₃ with a U, came out at 0.7 to 1.4 times their measured conductivities, but Cr₂O₃ at 3.4 times.", "The strongest bonds set the cubic forces' share, which says little of a loosely held atom.", "The carriers' medians are weighted by the heat that each mode carries, and that of the free path needn't be the product of the other two. These medians follow whichever modes still carry the heat, so more scattering can raise them.", "The carriers' speed along a direction is only its part that way, and the figures that name no direction are of the mean.", "Branches are counted from the lowest at each wavevector.", "The phonons' mesh has 175 wavevectors, and a listed mode's share of the heat is that of all its equivalent wavevectors together. The modes nearest Γ also stand for the longer waves that the mesh misses, so their shares, and those of the lowest frequencies, depend on the mesh. The four-phonon rates are sampled at random, so the lifetime and share of a mode that is scattered mostly that way can be far off.", "Tunnelling between branches is in the conductivity, and is left out of the shares of the heat and of the medians. Tunnelling isn't calculated again for any figure in grains, with one isotope or without four-phonon scattering.", "The grains' walls are taken to scatter every phonon.", "The heat capacity and the diffusivity too are the vibrations' alone.", "Wavevectors q are in the reciprocal axes of the conventional cell.", "The remaining notes are on the crystal's structure and ground state.", "The measured crystal that matches it was made under high pressure, and may be only metastable at normal pressure.", "In our tests on oxides of divalent Mn or Ni, the gap in r²SCAN with a U was mostly too narrow, by up to 1.8 eV.", "r²SCAN+U can choose the wrong magnetic order, or give one to a crystal that really has none."], "caution": "Some of these results are doubtful; see the notes after them.", "values": {"conductivity_W_per_m_K": 2.4, "conductivity_by_axis_W_per_m_K": {"a": 2.1, "b": 1.7, "c": 3.5}, "principal_conductivities_W_per_m_K": [1.7, 1.7, 3.6], "isotopically_pure_conductivity_W_per_m_K": 2.4, "conductivity_in_100_nm_grains_W_per_m_K": 2.1, "lattice_thermal_diffusivity_mm2_per_s": 0.74, "isochoric_heat_capacity_MJ_per_m3_K": 3.18, "heat_carriers": {"median_free_path_nm": 5.5, "median_speed_km_per_s": 3.1, "median_lifetime_ps": 2.0, "percent_of_heat_capacity_that_carries_half_the_heat": 0.74}, "heat_carriers_along_the_best_direction": {"median_speed_km_per_s": 2.4, "median_lifetime_ps": 0.77, "percent_of_heat_capacity_that_carries_half_the_heat": 1.8}, "heat_carriers_along_the_worst_direction": {"median_speed_km_per_s": 2.6, "median_lifetime_ps": 4.2, "percent_of_heat_capacity_that_carries_half_the_heat": 0.1}, "frequency_below_which_heat_is_carried_cm-1": {"50%": 66, "90%": 493}, "percent_of_heat_by_frequency_cm-1": {"0 to 100": 60, "100 to 200": 16, "200 to 300": 8, "300 to 400": 4, "400 to 500": 3, "500 to 600": 2, "600 to 700": 4, "over 700": 5}, "percent_of_heat_by_branch": {"1": 20, "2": 24, "3": 12, "4": 2, "5": 1, "6": 1, "7 to 120": 40}, "modes_that_carry_the_most_heat": [{"branch": 2, "at": "q = (0, 1/5, 0)", "equivalent_wavevectors": 2, "frequency_cm-1": 29, "speed_km_per_s": 3.9, "lifetime_ps": 38, "percent_of_heat": 7.1}, {"branch": 3, "at": "q = (1/5, 0, 0)", "equivalent_wavevectors": 2, "frequency_cm-1": 49, "speed_km_per_s": 6.7, "lifetime_ps": 8.6, "percent_of_heat": 4.4}, {"branch": 2, "at": "q = (1/5, 0, −1/7)", "equivalent_wavevectors": 2, "frequency_cm-1": 41, "speed_km_per_s": 3.9, "lifetime_ps": 20, "percent_of_heat": 4.2}, {"branch": 1, "at": "q = (1/5, 0, 0)", "equivalent_wavevectors": 2, "frequency_cm-1": 26, "speed_km_per_s": 4.0, "lifetime_ps": 15, "percent_of_heat": 2.8}, {"branch": 1, "at": "q = (0, 0, 1/7)", "equivalent_wavevectors": 2, "frequency_cm-1": 34, "speed_km_per_s": 4.2, "lifetime_ps": 8.2, "percent_of_heat": 2.3}, {"branch": 1, "at": "q = (1/5, 1/5, 0)", "equivalent_wavevectors": 4, "frequency_cm-1": 29, "speed_km_per_s": 3.0, "lifetime_ps": 12, "percent_of_heat": 2.2}, {"branch": 3, "at": "q = (0, 0, 1/7)", "equivalent_wavevectors": 2, "frequency_cm-1": 54, "speed_km_per_s": 6.4, "lifetime_ps": 3.0, "percent_of_heat": 1.9}, {"branch": 3, "at": "q = (0, 1/5, 0)", "equivalent_wavevectors": 2, "frequency_cm-1": 40, "speed_km_per_s": 5.3, "lifetime_ps": 4.7, "percent_of_heat": 1.6}], "heat_capacity_weighted_anharmonic_linewidth_percent_of_frequency": 5.1, "cubic_forces_at_classical_thermal_displacements_percent_of_harmonic": 20, "four_phonon_percent_of_heat_carrying_phonons_scattering": 18, "tunnelling_percent_of_conductivity": 39}, "structure": {"cell": {"a": 9.616, "b": 9.234, "c": 5.318, "beta": 102.89}, "sites": [["Mn", "4e", 0.2481, 0.0122, 0.4797], ["Mn", "4e", 0.249, 0.649, 0.4836], ["Si", "4e", 0.0505, 0.1653, 0.8004], ["Si", "4e", 0.4552, 0.1628, 0.2414], ["O", "4e", 0.1013, 0.213, 0.1081], ["O", "4e", 0.1225, 0.6593, 0.77], ["O", "4e", 0.1297, 0.0182, 0.7548], ["O", "4e", 0.3722, 0.6615, 0.1945], ["O", "4e", 0.3801, 0.0071, 0.2187], ["O", "4e", 0.3968, 0.2404, 0.4792]], "relaxed_in": "r²SCAN+U (U = 1.7 eV on Mn)", "starting_structure": "a measured one from the Crystallography Open Database"}, "ground_state": {"method": "r²SCAN+U", "program": "dft", "energy_above_hull_meV_per_atom": 0, "magnetic_order": "antiferromagnetic"}, "notes_on_the_results": {"notes": ["The direction of the lowest principal value lies along b.", "The conductivity would be 16% higher without four-phonon scattering, and unchanged in the relaxation-time approximation.", "Our own correction for the longest sound waves, which phono3py's mesh samples poorly, gives 9% of the conductivity.", "At 600 K its phonons are strongly damped. Heat then also shifts their frequencies, which is left out, and can change the value by a third or more.", "A separate calculation of its harmonic spectrum, by frozen waves, found no imaginary mode at its own wavevectors."]}, "run_times": {"this_property": ["Drawing of randomly displaced supercells: 7 s on 4 vCPUs (AMD EPYC).", "r²SCAN+U single point, 74 runs (spin-polarised): from 23 s (200 atoms, 1 k-point) to 2.2 min (200 atoms, 6 k-points) on 16 vCPUs (AMD EPYC), summing to 65 min.", "PBEsol+U single point (40 atoms, 20 k-points, spin-polarised): 45 s on 4 vCPUs (AMD EPYC).", "PBEsol+U single point (40 atoms, 84 k-points, spin-polarised): 40 s on 16 vCPUs (AMD EPYC).", "PBEsol+U relaxation (40 atoms, 20 k-points, spin-polarised, 8 steps): 38 s on 16 vCPUs (AMD EPYC).", "PBEsol+U single point with band energies, 3 runs (40 atoms, 84 k-points, spin-polarised): from 27 s (bands at 10 k-points) to 1.7 min (bands at 81 k-points) on 16 vCPUs (AMD EPYC), summing to 3.2 min.", "PBEsol+U DFPT permittivity and Born charges with their ground state (40 atoms, 20 k-points, 24-point k-mesh for the field's response in a reduced basis, spin-polarised): 6.5 min on 16 vCPUs (AMD EPYC).", "phono3py and FourPhonon, phonon Boltzmann transport with three-phonon scattering and randomly sampled four-phonon processes, after a fit of force constants to given forces (40 atoms, 175 three-phonon q-points): 14 min on 16 vCPUs (AMD EPYC).", "Together these used 24 vCPU-hours."]}}